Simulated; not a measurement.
{"material": "amorphous Co₇₀B₂₅Ga₅", "nominal_atomic_percent": {"B": 25.0, "Co": 70.0, "Ga": 5.0}, "how_its_cells_were_made": "The learned potential PET-OMat-S 1.0 cooled 4 melts of about 100 atoms (starting temperature 2400 to 2700 K) at 66 to 73 K/ps, with its pressure corrected to DFT's, to 45% of their starting temperature, and then to 300 K in a few ps. VASP, in r²SCAN at one k-point, with collinear spin from a ferromagnetic start, then relaxed each glass's atoms and volume at 0 K. So fast a quench leaves more disorder than a real glass has, and the composition may really crystallise or unmix.", "cell": "Number 4 of 4. One cell's values scatter about the glass's.", "atoms_in_the_cell": {"B": 25, "Co": 70, "Ga": 5}, "structure": {"method": "A learned potential's quench, relaxed in r²SCAN by VASP.", "cubic_cell_side_angstrom": 9.875, "positions_angstrom": {"B": [[6.28, 4.34, 8.41], [6.0, 8.62, 4.91], [4.9, 2.05, 0.18], [1.35, 6.73, 2.51], [3.27, 5.21, 0.75], [8.45, 4.63, 1.92], [5.63, 8.07, 9.56], [0.33, 4.2, 8.16], [0.91, 1.08, 9.04], [0.53, 8.12, 7.55], [0.35, 6.44, 1.0], [3.56, 7.57, 4.02], [1.03, 3.2, 5.33], [5.1, 4.87, 1.85], [2.08, 7.69, 8.71], [5.61, 1.06, 2.99], [8.74, 5.33, 4.81], [2.82, 4.24, 3.52], [0.03, 3.52, 2.13], [5.92, 5.6, 4.89], [6.37, 8.5, 7.97], [8.86, 1.92, 6.82], [4.04, 6.38, 6.93], [2.29, 1.52, 2.09], [8.23, 9.57, 1.77]], "Co": [[4.82, 4.24, 3.84], [8.24, 4.88, 8.39], [0.92, 2.37, 0.82], [9.3, 3.85, 6.31], [6.68, 0.82, 1.25], [3.37, 6.01, 2.68], [5.39, 7.11, 3.55], [9.73, 6.76, 5.99], [8.24, 2.7, 1.37], [2.93, 8.43, 2.39], [1.58, 0.07, 0.93], [4.25, 8.05, 7.99], [3.31, 3.31, 1.66], [8.99, 0.7, 0.23], [5.68, 7.16, 6.19], [1.62, 4.86, 6.78], [3.78, 1.99, 3.6], [2.97, 1.75, 9.41], [0.62, 6.2, 8.65], [0.11, 8.39, 2.05], [4.11, 0.85, 1.58], [4.67, 4.03, 9.61], [0.2, 8.45, 9.51], [9.58, 1.03, 2.68], [5.18, 4.65, 6.62], [7.61, 8.73, 6.21], [9.6, 4.47, 0.31], [9.16, 2.55, 8.68], [4.85, 6.51, 0.74], [5.39, 2.13, 5.28], [3.54, 8.5, 5.73], [8.43, 6.54, 0.26], [3.01, 3.41, 5.34], [0.05, 1.46, 5.12], [2.19, 9.65, 8.06], [7.07, 9.48, 3.47], [7.58, 7.02, 4.55], [5.68, 2.91, 1.92], [6.17, 6.39, 8.53], [6.94, 5.09, 3.05], [7.5, 8.72, 9.86], [7.37, 0.7, 8.02], [8.4, 7.48, 7.96], [1.95, 4.07, 9.44], [5.44, 8.72, 1.66], [1.88, 0.19, 3.7], [5.13, 2.03, 7.71], [5.37, 0.21, 9.17], [1.15, 5.1, 4.47], [3.5, 5.86, 5.13], [1.59, 7.54, 4.31], [2.12, 7.14, 6.82], [1.25, 2.24, 7.24], [9.32, 6.07, 2.96], [7.0, 3.79, 4.99], [4.53, 9.58, 3.92], [9.05, 3.62, 3.82], [3.26, 5.87, 8.63], [1.44, 2.77, 3.37], [7.14, 3.03, 7.12], [7.46, 5.64, 6.45], [9.6, 0.18, 7.6], [7.36, 2.0, 3.48], [1.19, 9.29, 5.91], [6.85, 4.81, 0.59], [7.56, 1.06, 5.6], [1.49, 4.83, 1.88], [6.74, 2.57, 9.45], [5.42, 9.8, 6.57], [2.18, 6.93, 0.66]], "Ga": [[3.5, 8.89, 0.15], [3.15, 1.05, 5.98], [7.39, 7.37, 2.17], [3.33, 3.49, 7.66], [9.28, 8.91, 4.38]]}}, "density": {"method": "The volume that VASP's r²SCAN gave after the learned potential's quench.", "known_error": "Against 31 measured amorphous metals it was 3% high on average, and its root-mean-square error in a change was 9%.", "g_per_cm3": 8.18}}